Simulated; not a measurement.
{"formula": "Ga4Sn", "space_group": "C2/m", "property": "Mössbauer parameters", "of": {"nucleus": "119Sn"}, "method": {"name": "r²SCAN", "program": "dft", "known_error": "In our tests its isomer shifts missed 27 measured ones by 0.12 mm/s on average, and its splittings were typically a quarter off, and too large for tin(II)."}, "notes": ["The parameters are for atoms at rest. Velocities are for the γ ray of 23.87 keV. The splitting has the sign of eQVzz, for the excited level's tabulated quadrupole moment Q of −132 mb (Stone, IAEA, INDC(NDS)-0833, 2021).", "The isomer shift is against CaSnO₃ or SnO₂, from the density at the nucleus by a straight line that is fitted to the measured shifts of 27 sites. How well it ranks similar crystals hasn't been tested.", "Spin–orbit coupling is left out, which can move the gradients at and beside Sn. In our tests it moved some heavy elements' by next to nothing, and Bi's in Bi₂Se₃ by over half.", "The remaining notes are on the crystal's structure and ground state.", "r²SCAN puts grey tin, the reference for Sn, about 0.1 eV per atom too far below white tin, the metal (against the real difference in Mehl et al., arXiv:2010.07168). So a metal's formation energy can be about 0.1 eV too high for each Sn atom, as our fit to measured intermetallics also finds, with a wide scatter. That changes its energy above the hull only where elemental Sn is a competing phase."], "caution": "The crystal's structure or ground state is in some doubt; see the notes after the results.", "structure": {"cell": {"a": 7.741, "b": 4.255, "c": 6.589, "beta": 101.61}, "sites": [["Ga", "4i", 0.2892, 0, 0.6618], ["Ga", "4i", 0.3771, 0, 0.2824], ["Sn", "2a", 0, 0, 0]], "relaxed_in": "r²SCAN", "starting_structure": "a calculated one from the Alexandria database"}, "values": {"sites": {"Sn": {"isomer_shift_mm_per_s": 3.05, "quadrupole_splitting_mm_per_s": -0.44, "Vzz_1e21_V_per_m2": 5.33, "asymmetry": 0.14, "Vzz_axis": "at 44° to its shortest bond (to Ga)"}}}, "ground_state": {"method": "r²SCAN", "program": "dft", "energy_above_hull_meV_per_atom": 107, "magnetic_order": "none"}, "notes_on_the_results": {"notes": ["By Löwdin's projections, Sn's valence shell holds 1.58 s and 1.98 p electrons, of which the p orbital along the axis of Vzz holds 0.61 electrons, and the two across it 0.68 each on average. These counts move charge from anions to cations, so they compare only between sites with like neighbours, and to about 0.03 electron. In our tests an imbalance of under 0.2 electron followed the gradient poorly. In a few test crystals an s electron was worth about +3.6 mm/s of shift, and a p electron −0.4.", "The remaining notes are on the crystal's structure and ground state.", "Started from a learned potential's guess instead, DFT relaxes the crystal into another form, with space group P-3m1 and 20.90 Å³ per atom, which is 24 meV per atom lower, and which the energy above the hull doesn't count."]}, "run_times": {"this_property": ["r²SCAN single point with electric field gradients, 2 runs (5 atoms): 13 s (1,800 k-points) and 23 s (3,840 k-points) on 16 vCPUs (AMD EPYC).", "r²SCAN single point (5 atoms, 960 k-points): 29 s on 4 vCPUs (AMD EPYC).", "Together these used 12 vCPU-minutes."]}}